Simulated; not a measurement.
{"series": "Monolayers with Cl on the site of a cation", "what_changes": "the host", "about": "These values are gathered from the members' own records, and the series may have further members that aren't given here. A pair of members is compared in the methods that have both. The methods disagree on it if two put it in opposite orders, each by more than any stated margin, and it's otherwise too close to tell if one is within that margin. Signs are counted likewise. A percentage is null where the mean size is within the margin. Agreement between methods doesn't show that they're right.", "quantities": [{"quantity": "the neutral defect's formation energy, with every element from its own phase, in eV", "methods_and_checks": ["Plane-wave DFT, of single defects or pairs in free-standing monolayers, in cells of 72 to 252 sites at Γ, with no spin–orbit coupling. Each charge's lowest shape and spin was searched for, and charged cells are corrected to a lone defect. HSE06, r²SCAN+rVV10 and rev-vdW-DF2 are relaxed on their own lattices. The screened hybrid, whose exact exchange follows the sheet's screening, is a single point on HSE06's structure. X_Y is X on a site of Y, v a vacancy, ad an adatom and i an interstitial. The levels missed their lab check, by about 15% of the gap against 12 that were measured on substrates, and ordered those no better than chance. HSE06's type of doping was right in 24 of 26 cases. No formation energy was checked against a measurement."], "members": [{"member": "Cl_Zr in ZrNCl", "note": "At the charge 0 the same atoms were 1.4 eV lower as another defect, in HSE06, which isn't counted.", "HSE06": 11.43, "r²SCAN+rVV10": 11.31, "rev-vdW-DF2": 10.69}, {"member": "Cl_Bi in BiOCl", "HSE06": 5.69, "r²SCAN+rVV10": 5.97, "rev-vdW-DF2": 5.66}], "agreement": {"margin": 0.1, "all methods": {"on_each_member's_sign": {"agree": 2, "disagree": 0}, "on_each_pair's_order": {"agree": 1, "disagree": 0}}, "r²SCAN+rVV10 against HSE06": {"on_each_member's_sign": {"agree": 2, "disagree": 0}, "on_each_pair's_order": {"agree": 1, "disagree": 0}, "mean_difference": 0.08, "mean_absolute_difference_as_percent_of_the_mean_size": 2.3, "mean_absolute_difference_in_changes_between_members_as_percent_of_their_mean_size": 7.0}, "rev-vdW-DF2 against HSE06": {"on_each_member's_sign": {"agree": 2, "disagree": 0}, "on_each_pair's_order": {"agree": 1, "disagree": 0}, "mean_difference": -0.385, "mean_absolute_difference_as_percent_of_the_mean_size": 4.5, "mean_absolute_difference_in_changes_between_members_as_percent_of_their_mean_size": 12.4}}}, {"quantity": "the (+1/0) level, in eV above the middle of each method's own gap", "methods_and_checks": ["Plane-wave DFT, of single defects or pairs in free-standing monolayers, in cells of 72 to 252 sites at Γ, with no spin–orbit coupling. Each charge's lowest shape and spin was searched for, and charged cells are corrected to a lone defect. HSE06, r²SCAN+rVV10 and rev-vdW-DF2 are relaxed on their own lattices. The screened hybrid, whose exact exchange follows the sheet's screening, is a single point on HSE06's structure. X_Y is X on a site of Y, v a vacancy, ad an adatom and i an interstitial. The levels missed their lab check, by about 15% of the gap against 12 that were measured on substrates, and ordered those no better than chance. HSE06's type of doping was right in 24 of 26 cases. No formation energy was checked against a measurement."], "members": [{"member": "Cl_Zr in ZrNCl", "note": "HSE06's gap is 2.89 eV. At the charge 0 the same atoms were 1.4 eV lower as another defect, in HSE06, which isn't counted.", "HSE06": -0.67, "screened hybrid": -0.72, "r²SCAN+rVV10": -0.75, "rev-vdW-DF2": -0.64}, {"member": "Cl_Bi in BiOCl", "note": "HSE06's gap is 3.77 eV. In HSE06 the charge +1 is never the lowest (negative U).", "HSE06": -1.48, "screened hybrid": -1.5, "r²SCAN+rVV10": -1.51, "rev-vdW-DF2": -1.3}], "agreement": {"margin": 0.1, "all methods": {"on_each_member's_sign": {"agree": 2, "disagree": 0}, "on_each_pair's_order": {"agree": 1, "disagree": 0}}, "screened hybrid against HSE06": {"on_each_member's_sign": {"agree": 2, "disagree": 0}, "on_each_pair's_order": {"agree": 1, "disagree": 0}, "mean_difference": -0.035, "mean_absolute_difference_as_percent_of_the_mean_size": 3.3, "mean_absolute_difference_in_changes_between_members_as_percent_of_their_mean_size": 3.7}, "r²SCAN+rVV10 against HSE06": {"on_each_member's_sign": {"agree": 2, "disagree": 0}, "on_each_pair's_order": {"agree": 1, "disagree": 0}, "mean_difference": -0.055, "mean_absolute_difference_as_percent_of_the_mean_size": 5.1, "mean_absolute_difference_in_changes_between_members_as_percent_of_their_mean_size": 6.2}, "rev-vdW-DF2 against HSE06": {"on_each_member's_sign": {"agree": 2, "disagree": 0}, "on_each_pair's_order": {"agree": 1, "disagree": 0}, "mean_difference": 0.105, "mean_absolute_difference_as_percent_of_the_mean_size": 9.8, "mean_absolute_difference_in_changes_between_members_as_percent_of_their_mean_size": 18.5}}}, {"quantity": "the (0/-1) level, in eV above the middle of each method's own gap", "methods_and_checks": ["Plane-wave DFT, of single defects or pairs in free-standing monolayers, in cells of 72 to 252 sites at Γ, with no spin–orbit coupling. Each charge's lowest shape and spin was searched for, and charged cells are corrected to a lone defect. HSE06, r²SCAN+rVV10 and rev-vdW-DF2 are relaxed on their own lattices. The screened hybrid, whose exact exchange follows the sheet's screening, is a single point on HSE06's structure. X_Y is X on a site of Y, v a vacancy, ad an adatom and i an interstitial. The levels missed their lab check, by about 15% of the gap against 12 that were measured on substrates, and ordered those no better than chance. HSE06's type of doping was right in 24 of 26 cases. No formation energy was checked against a measurement."], "members": [{"member": "Cl_Zr in ZrNCl", "note": "HSE06's gap is 2.89 eV. At the charge 0 the same atoms were 1.4 eV lower as another defect, in HSE06, which isn't counted.", "HSE06": -0.23, "screened hybrid": -0.29, "r²SCAN+rVV10": -0.41, "rev-vdW-DF2": -0.41}, {"member": "Cl_Bi in BiOCl", "note": "HSE06's gap is 3.77 eV. At the charge -1, r²SCAN+rVV10 has another shape or spin than HSE06, and rev-vdW-DF2 starts from that. In HSE06 the charge -1 is never the lowest (negative U).", "HSE06": 0.18, "screened hybrid": 0.08, "r²SCAN+rVV10": -0.22, "rev-vdW-DF2": -0.12}], "agreement": {"margin": 0.1, "all methods": {"on_each_member's_sign": {"agree": 1, "disagree": 1}, "on_each_pair's_order": {"agree": 1, "disagree": 0}}, "screened hybrid against HSE06": {"on_each_member's_sign": {"agree": 1, "disagree": 0, "too_close_to_tell": 1}, "on_each_pair's_order": {"agree": 1, "disagree": 0}, "mean_difference": -0.08, "mean_absolute_difference_as_percent_of_the_mean_size": 39.0, "mean_absolute_difference_in_changes_between_members_as_percent_of_their_mean_size": 9.8}, "r²SCAN+rVV10 against HSE06": {"on_each_member's_sign": {"agree": 1, "disagree": 1}, "on_each_pair's_order": {"agree": 1, "disagree": 0}, "mean_difference": -0.29, "mean_absolute_difference_as_percent_of_the_mean_size": 141.5, "mean_absolute_difference_in_changes_between_members_as_percent_of_their_mean_size": 53.7}, "rev-vdW-DF2 against HSE06": {"on_each_member's_sign": {"agree": 1, "disagree": 1}, "on_each_pair's_order": {"agree": 1, "disagree": 0}, "mean_difference": -0.24, "mean_absolute_difference_as_percent_of_the_mean_size": 117.1, "mean_absolute_difference_in_changes_between_members_as_percent_of_their_mean_size": 29.3}}}]}